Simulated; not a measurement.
{"formula": "BaPtSbO6", "space_group": "P312", "property": "orbital make-up of the electronic states", "method": {"name": "r²SCAN, with Löwdin's projections of the states", "program": "our DFT code", "known_error": "In our tests on 61 crystals, our DFT code and VASP agreed within 0.05 eV on a centre and 1 point on a share nine times in ten, but another choice of orbitals often changes a share by 10 to 60% of itself, and typically moves a centre by 0.1 eV, or by 0.3 for an early metal's d and 0.7 for a metal's p."}, "notes": ["Our DFT code projects the states on free atoms' orbitals, made orthogonal by Löwdin's method, and our own script averages over energy, so counts and shares are approximate.", "A shell's centre is the mean energy of the middle 80% of its filled states, over all its element's atoms, and its marks are the means around their 10% and 90% points. Its count includes its share of the bonds, so a formally empty shell has one too.", "What a shell has below the lowest energy that is counted, as in the 2s bands of N, O and F, is left out, so its count can be short.", "Energies are from the Fermi level, and states are counted down to −12 eV, or −17 for Ba 5p and Sb 5s. A shell may have gaps between its marks, so its centre is a mean and needn't be a level. Weight in a distant band can pull a mark far out, and the centre too.", "Densities of states are of both spins, and are converged to about 5%, except beside narrow peaks and in dips. Those at the Fermi level are averaged over about 0.1 eV, so beside a steep edge they take in its tail.", "The rest of the states lies in shells that aren't named, such as most elements' outer s, or in no orbital, as between the atoms. Most metals' empty p shells aren't projected on, so their neighbours' counts and shares take in part of that weight.", "The empty d shell of Ba is projected on for the shares, and not for the counts.", "The d shell of Ba is wide enough to take in part of the neighbours' states, so its weight at the Fermi level can be too high.", "These states are calculated without spin–orbit coupling, which would split Ba 5p, Pt 5d and Sb 5p.", "The remaining notes are on the crystal's structure and ground state.", "Without a U, r²SCAN can turn an insulating oxide or halide with moments into a metal.", "The magnetic orders were compared without spin–orbit coupling, which is strong on Pt, and can change which is lowest.", "r²SCAN can give a metal moments that are too large, or that the real one lacks, and can choose the wrong order."], "caution": "The crystal's structure or ground state is in some doubt; see the notes after the results.", "structure": {"cell": {"a": 5.289, "c": 5.819}, "sites": [["Ba", "1a", 0, 0, 0], ["Pt", "1d", "1/3", "2/3", 0.5], ["Sb", "1f", "2/3", "1/3", 0.5], ["O", "6l", 0.0025, 0.3797, 0.3097]], "relaxed_in": "r²SCAN", "starting_structure": "a calculated one from the Alexandria database"}, "values": {"filled_shells": {"Ba 5p": {"electrons_per_atom": 5.9, "centre_eV": -10.83, "lower_mark_eV": -10.9, "upper_mark_eV": -9.6}, "Pt 5d": {"electrons_per_atom": 7.3, "centre_eV": -4.39, "lower_mark_eV": -6.6, "upper_mark_eV": -0.5}, "Sb 5s": {"electrons_per_atom": 0.7, "centre_eV": -8.02, "lower_mark_eV": -8.8, "upper_mark_eV": -4.1}, "Sb 5p": {"electrons_per_atom": 1.0, "centre_eV": -4.97, "lower_mark_eV": -6.7, "upper_mark_eV": -2.3}, "O 2p": {"electrons_per_atom": 5.0, "centre_eV": -3.08, "lower_mark_eV": -6.5, "upper_mark_eV": -1.0}}, "states_at_the_fermi_level_per_eV_per_atom": 0.14, "mean_states_per_eV_per_atom_in_ranges_from_the_fermi_level": {"−1.5 to 0 eV": 0.54, "−0.3 to 0 eV": 0.34, "0 to 0.3 eV": 0.36, "0 to 1.5 eV": 0.074}, "shares_at_the_fermi_level_percent": {"O 2p": 58, "Pt 5d": 37, "Sb 5p": 1, "Ba 5d": 1, "the rest": 3}, "states_at_the_fermi_level_per_eV_per_atom_of_its_element": {"Ba 5d": 0.015, "Pt 5d": 0.45, "Sb 5s": 0.002, "Sb 5p": 0.015, "O 2p": 0.12}}, "ground_state": {"method": "r²SCAN", "program": "our DFT code", "energy_above_hull_meV_per_atom": 52, "magnetic_order": "ferromagnetic", "kind_of_order_is_decided_in_this_method": false}, "notes_on_the_results": {"notes": ["Within 1.5 eV of the Fermi level the density of states, per eV and atom and averaged over about 0.1 eV, is highest (1.43) at the lower end of that range. Within 1.5 eV of the Fermi level it is lowest (0.000) at +1.45 eV.", "The remaining notes are on the crystal's structure and ground state.", "The magnetic order is undecided, since the lowest states are too close to rank with confidence.", "A distortion to a lower symmetry strains the crystal by up to 1.5% and shifts atoms by up to 0.04 Å, which is averaged out in the structure that is given."]}, "run_times": {"this_property": ["Our DFT code, r²SCAN single point with density of states, 2 runs (9 atoms, 384 k-points, 2,352-point k-mesh for the density of states, spin-polarised): 1.7 to 1.9 min each on 16 vCPUs (AMD EPYC).", "Of these, the runs added for the analysis of the shells (methods run: r²SCAN) used 27 vCPU-minutes.", "Of these, the runs added for the analysis of the Fermi level (methods run: r²SCAN) used 30 vCPU-minutes.", "A calculation may also rest on runs that weren't added for it."]}}